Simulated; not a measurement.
{"formula": "C6H12O4·H2O", "space_group": "C2", "property": "effective masses", "method": {"name": "r²SCAN+rVV10 without spin–orbit coupling or phonons, as the bare bands' conductivity masses, averaged over each edge's carriers at 300 K", "program": "The DFT code and BoltzTraP2 26.3.1", "known_error": "We have no test on crystals of molecules, whose masses depend strongly on the functional, and whose real carriers often hop as small polarons."}, "notes": ["A carrier's mass is the harmonic mean over directions.", "The distance to the next band is the least at one k-point, among the states within 0.1 eV of the edge.", "Coordinates of k are in the reciprocal axes of the conventional cell.", "The remaining notes are on the crystal's structure and ground state.", "In a crystal of molecules, the gap in r²SCAN+rVV10 was typically 35 to 45% narrower than by G₀W₀ in our tests."], "caution": "Some of these results are doubtful; see the notes after them.", "structure": {"cell": {"a": 10.473, "b": 7.233, "c": 5.047, "beta": 103.13}, "sites": [["C", "4c", 0.0741, 0, 0.524], ["C", "4c", 0.0752, 0.6498, 0.5314], ["C", "4c", 0.1305, 0.8257, 0.6772], ["H", "4c", 0.0443, 0.2661, 0.8891], ["H", "4c", 0.0813, 0.5245, 0.1862], ["H", "4c", 0.1001, 0.0055, 0.3246], ["H", "4c", 0.1112, 0.5292, 0.6589], ["H", "4c", 0.1079, 0.8271, 0.8784], ["H", "4c", 0.22, 0.1596, 0.7018], ["H", "4c", 0.2373, 0.8252, 0.7072], ["O", "2a", 0, 0.3455, 0], ["O", "4c", 0.1181, 0.638, 0.2825], ["O", "4c", 0.1236, 0.1614, 0.6754]], "relaxed_in": "r²SCAN+rVV10", "starting_structure": "a measured one from the Crystallography Open Database"}, "values": {"electron_mass_mₑ": 2.6, "electron_masses_by_direction_mₑ": {"at 20° from the normal to the bc plane": 1.3, "along b": 4.5, "at 20° from c": 6.5}, "electron_density_of_states_mass_mₑ": 4.9, "effective_density_of_conduction_states_at_300_K_per_cm3": 2.7e+20, "conduction_bottom_at": "near k = (0.17, 0.03, −0.14)", "distance_to_the_next_conduction_band_eV": 0.62, "hole_mass_mₑ": 3.0, "hole_masses_by_direction_mₑ": {"at 10° from a": 1.5, "at 10° from the normal to the ab plane": 4.1, "along b": 10}, "hole_density_of_states_mass_mₑ": 4.5, "effective_density_of_valence_states_at_300_K_per_cm3": 2.4e+20, "valence_top_at": "zone-boundary point k = (1, 0, −0.5)", "distance_to_the_next_valence_band_eV": 0.18}, "ground_state": {"method": "r²SCAN+rVV10", "program": "dft", "energy_above_hull_meV_per_atom": 123, "magnetic_order": "none"}, "notes_on_the_results": {"notes": ["HSE06 puts the conduction bottom at Γ, so the electrons' masses may differ from these.", "The remaining notes are on the crystal's structure and ground state.", "Its volume ends 6% smaller than in the measured structure from which it began. The calculation leaves out thermal and zero-point expansion.", "Learned potentials relaxed some other structures of this formula and put them higher, and DFT didn't calculate them, so one may still be lower."]}, "run_times": {"this_property": ["r²SCAN+rVV10 single point with band energies, 5 runs (25 atoms, 60 k-points): from 8 s (bands at 95 k-points) to 18 s (bands at 258 k-points) on 16 vCPUs (AMD EPYC), summing to 65 s.", "r²SCAN+rVV10 single point with band energies (25 atoms, 60 k-points, bands at 1 k-point): 9 s on 4 vCPUs (AMD EPYC).", "BoltzTraP2, band interpolation and Boltzmann transport (25 atoms, 3 bands, 602 irreducible k-points): 9 s on 4 vCPUs (AMD EPYC).", "Together these used 19 vCPU-minutes."]}}